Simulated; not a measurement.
{"formula": "Sc6Sb2AsSe3", "space_group": "C2/m", "property": "plasma frequency and Fermi velocity", "method": {"name": "r²SCAN", "program": "The DFT code and BoltzTraP2 26.3.1", "known_error": "In our tests on 28 metals, its plasma frequencies missed the measured ones by 13% in the median and were mostly too high, most of all in the magnets Fe and FeSn, at 1.7 and 2.6 times the measured."}, "notes": ["BoltzTraP2 interpolated the bands from 4730 irreducible k-points. The sums over the Fermi surface are at 300 K, without spin–orbit coupling. The plasma frequency is Drude's, unscreened. All electrons are taken to have one mean free path λ, which isn't calculated. Correlations that make electrons heavier are left out."], "values": {"plasma_frequency_eV": 3.29, "rms_fermi_velocity_1e5_m_per_s": 4.63, "resistivity_times_mean_free_path_1e-16_ohm_m2": 22.3, "lowest_plasma_frequency_eV": 2.9, "highest_plasma_frequency_eV": 3.49, "resistivity_times_mean_free_path_along_best_axis_1e-16_ohm_m2": 19.9, "resistivity_times_mean_free_path_along_worst_axis_1e-16_ohm_m2": 27.6}, "structure": {"cell": {"a": 17.339, "b": 3.953, "c": 7.96, "beta": 103.2}, "sites": [["Sc", "4i", 0.1589, 0, 0.0715], ["Sc", "4i", 0.1606, 0, 0.5925], ["Sc", "4i", 0.4979, 0, 0.234], ["Sb", "4i", 0.3321, 0, 0.6642], ["As", "2a", 0, 0, 0], ["Se", "2c", 0, 0, 0.5], ["Se", "4i", 0.3322, 0, 0.1637]], "relaxed_in": "r²SCAN", "starting_structure": "a calculated one from the Alexandria database"}, "ground_state": {"method": "r²SCAN", "program": "dft", "energy_above_hull_meV_per_atom": 37, "magnetic_order": "none"}, "notes_on_the_results": {"notes": ["The plasma frequency is 3.49 eV at 9° from a, 3.44 along b and 2.90 at 9° from the normal to the ab plane, with a root mean square of 3.29. On their own k-mesh, these sums have 0.43 states per eV and atom at the Fermi level.", "The resistivity times λ is 19.9 × 10⁻¹⁶ Ω m² at 5° from a, 20.8 along b and 27.6 at 5° from the normal to the ab plane, with a harmonic mean of 22.3."]}, "run_times": {"this_property": ["r²SCAN single point with band energies, 11 runs (12 atoms, 200 k-points): from 12 s (bands at 82 k-points) to 83 s (bands at 1,886 k-points) on 16 vCPUs, summing to 8.1 min.", "BoltzTraP2, band interpolation and Boltzmann transport, 4 runs (12 atoms, 6 bands): from 4 s (82 irreducible k-points) to 21 s (1,886 irreducible k-points) on 4 vCPUs (AMD EPYC), summing to 34 s.", "BoltzTraP2, band interpolation and Boltzmann transport (12 atoms, 6 bands, 4,730 irreducible k-points): 45 s on 32 vCPUs (AMD EPYC).", "Together these used 2.6 vCPU-hours."]}}